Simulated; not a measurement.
{"formula": "Gd2Co12P7", "space_group": "P-6", "property": "magnetic ground state among collinear orders", "method": {"name": "r²SCAN", "program": "dft", "known_error": "On metals of V to Ni other than oxides and halides in our tests, it told rightly whether a magnet has a net moment or is an antiferromagnet in 82 of 96, made strong magnets' net moments 14% too large on average, and gave moments to 13 of 22 that have no magnetic order. Its competing phases and elements may have used any of our builds. Put on one zero, their energies agreed within 0.13 meV per atom in nine of ten, but about one magnetic run in fifty ended in another state."}, "notes": ["The moments are spins alone, and a site's is that within a sphere whose radius is about 0.4 of its atom's shortest bond.", "A label such as Gd1 counts that element's sites, in the structure's order.", "The polarisation is averaged over about 0.1 eV.", "Moments that are too large can reverse the polarisation's sign, as they do in iron.", "In our tests r²SCAN made most magnetic metals' net moments too large, a few by over half. A weak moment can be several times too large, and even a large one may not be real."], "caution": "Some of these results are doubtful; see the notes after them.", "values": {"magnetic_order": "ferromagnetic", "kind_of_order_is_decided_in_this_method": true, "net_moment_μB_per_formula_unit": 23.18, "magnetisation_T": 1.08, "site_moments_μB": {"Gd1": 6.99, "Gd2": 6.96, "Co1": 0.81, "Co2": 0.6, "Co3": 0.44, "Co4": 1.43, "P1": -0.03}, "spin_polarisation_at_fermi_level_percent": 76, "list_of_orders": [{"order": "parallel spins", "energy_meV_per_magnetic_atom": 0}, {"order": "spins opposed in none of the Co1–Co2 pairs at 2.44 Å, none of the Co1–Co3 pairs at 2.66 Å, all of the Gd1–Gd2 pairs at 5.46 Å and all of the Co1–Gd2 pairs at 2.94 Å", "energy_meV_per_magnetic_atom": 4.1}, {"order": "spins opposed in none of the Co1–Co2 pairs at 2.44 Å, none of the Co1–Co3 pairs at 2.66 Å, all of the Gd1–Gd2 pairs at 5.46 Å and none of the Co1–Gd2 pairs at 2.94 Å", "energy_meV_per_magnetic_atom": 5.3}, {"order": "spins opposed in all of the Co1–Co2 pairs at 2.44 Å, half of the Gd1–Gd2 pairs at 5.46 Å and half of the Co1–Gd2 pairs at 2.94 Å (0.2 to 1.4 μB on only 3/4 of the Co)", "energy_meV_per_magnetic_atom": 60}]}, "structure": {"cell": {"a": 8.92, "c": 3.643}, "sites": [["Gd", "1a", 0, 0, 0], ["Gd", "1d", "1/3", "2/3", 0.5], ["Co", "3j", 0.0938, 0.3928, 0], ["Co", "3j", 0.3938, 0.2144, 0], ["Co", "3k", 0.0497, 0.7646, 0.5], ["Co", "3k", 0.548, 0.1224, 0.5], ["P", "1e", "2/3", "1/3", 0], ["P", "3j", 0.0773, 0.6351, 0], ["P", "3k", 0.2643, 0.042, 0.5]], "relaxed_in": "r²SCAN", "starting_structure": "a calculated one from the Open Quantum Materials Database"}, "ground_state": {"method": "r²SCAN", "program": "dft", "energy_above_hull_meV_per_atom": 0}, "notes_on_the_results": {"notes": ["By their coarse meshes of k-points, the list's energies can be several meV off.", "This is the lowest state found from 80 collinear starts. The list's distances and energies, per magnetic atom, are from rougher runs with fewer k-points, on the structure relaxed from parallel spins. With the full k-points, and relaxed only where that promised a gain, the best other state lies 4.1 meV per magnetic atom higher. The list leaves out further states, from +11.1 up. The atoms that count as magnetic here are all of the Gd and 3/4 of the Co."]}}